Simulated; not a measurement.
{"material": "Al0.75Sc0.25N with Gd on 2.08% of the cation sites, stress-free", "series": ["Al0.75Sc0.25N with 1 X on cation sites, in a cell of 48 formula units, stress-free: the element X changes", "Wurtzites with 1 Gd on cation sites, in a cell of 48 formula units, stress-free: the host changes", "Al0.75Sc0.25N with n Gd on cation sites, in a cell of 48 formula units, stress-free: the number n changes"], "method": "Plane-wave PAW DFT in our DFT code, with static nuclei, in a neutral periodic cell of 48 formula units, Al35Sc12GdN48. Structures were searched with the learned potential PET-MAD, which also proposed the steps, and relaxed on r²SCAN+rVV10's forces at the k-point (¼, ¼, ¼). Values in r²SCAN, PBEsol and LDA are each relaxed again in that functional, on its own lattice, and HSE06's are single points on the r²SCAN+rVV10 structures. Energies, gaps and charges are taken on four k-points that include Γ, after a search for lower electronic states, which also tries spin in the main method, and in the others if the gap is narrow. A gap is between the last filled and the first empty level there, a defect's included. The smooth cutoff is centred at 570 eV, or 510 eV in HSE06. The cell's size and c/a are free, and it keeps its hexagonal or cubic shape. The cations are in one fixed quasi-random arrangement. The 4f shell of Gd is held in the core. Coordinations are Hoppe's effective ones, with their weighted bond lengths. The layered structure is the wurtzite's own cell, relaxed with each column's mean buckling held at zero, so it needn't be a minimum. Rock salt and zinc blende have a quasi-random arrangement of their own. Two cells' levels are lined up by the mean electrostatic potential at their N atoms. There is no vibrational, surface or interface energy.", "known_errors": ["The checks against measurements give mean differences, for r²SCAN+rVV10 unless another method is named. Our marks were set beforehand. A value's is in brackets, and changes between compositions or stresses have to be within 50% of their size, with 80% going the right way.", "The lattice constant a, against AlScN and GaScN films: 0.8% off on 13 values (mark 1%); the changes are 31% off; 9 of 9 go the right way. This met our marks.", "The ratio c/a, against AlScN, AlBN, GaScN and ZnMgO films: 0.9% off on 20 values (mark 1.5%); the changes are 33% off; 12 of 12 go the right way. This met our marks.", "The HSE06 gap, against AlScN, AlBN, AlYN and ZnMgO films: 12% off on 13 values (mark 10%); the changes are 39% off; 7 of 8 go the right way. This missed our marks.", "The dopant's share past which rock salt is lower than wurtzite, against where it first appears in films: 33% off on 4 values (mark 25%). This missed our marks. It's 49% against 35 to 40% in AlScN, 37% against 58% in ZnMgO, and 19% against 30% in AlCrN.", "Other dopants weren't checked, nor the effects of vacancies or strain.", "VASP's r²SCAN+rVV10 differs by 1% on 7 energies (of 339 meV per formula unit on average).", "In undoped crystals, on 33 energies (of 350 meV per formula unit on average), the differences from the RPA are 3% for r²SCAN+rVV10, 5% for r²SCAN, 9% for PBEsol, 6% for LDA and 4% for HSE06.", "A doped cell's stress-free phases are searched twice, the second time harder. So a lower form may remain.", "Another quasi-random arrangement of the dopants changed 36 energies between phases by 5% on average, and 27 meV per formula unit at most."], "energy_over_the_wurtzite_phase_meV_per_formula_unit": {"layered hexagonal (held flat)": {"r²SCAN+rVV10": 123.9, "r²SCAN": 134.3, "PBEsol": 85.2, "LDA": 77.6, "HSE06": 121.5, "methods_agree_on_the_sign": "yes"}, "rock salt": {"r²SCAN+rVV10": 183.3, "r²SCAN": 227.8, "PBEsol": 98.9, "LDA": 79.7, "HSE06": 187.5, "methods_agree_on_the_sign": "yes"}, "zinc blende": {"r²SCAN+rVV10": 107.8, "r²SCAN": 106.8, "PBEsol": 100.8, "LDA": 104.2, "HSE06": 111.7, "methods_agree_on_the_sign": "yes"}}, "lowest_of_these": {"r²SCAN+rVV10": "wurtzite", "r²SCAN": "wurtzite", "PBEsol": "wurtzite", "LDA": "wurtzite", "HSE06": "wurtzite"}, "changes": {"from": "AlN with Sc on 25% of the cation sites, stress-free", "the layered hexagonal (held flat) phase's energy over the wurtzite phase's, in meV per formula unit": {"r²SCAN+rVV10": 12.3, "r²SCAN": 12.0, "PBEsol": 10.4, "LDA": 11.2, "HSE06": 11.8, "methods_agree_on_the_sign": "yes"}, "the rock salt phase's energy over the wurtzite phase's, in meV per formula unit": {"r²SCAN+rVV10": 25.6, "r²SCAN": 25.4, "PBEsol": 24.4, "LDA": 26.3, "HSE06": 27.2, "methods_agree_on_the_sign": "yes"}, "the zinc blende phase's energy over the wurtzite phase's, in meV per formula unit": {"r²SCAN+rVV10": 8.0, "r²SCAN": 7.9, "PBEsol": 7.4, "LDA": 7.7, "HSE06": 8.0, "methods_agree_on_the_sign": "yes"}, "the wurtzite phase's gap, in eV": {"r²SCAN+rVV10": -0.03, "r²SCAN": -0.04, "PBEsol": -0.02, "LDA": -0.01, "HSE06": -0.06, "methods_agree_on_the_sign": "too close to tell"}, "the wurtzite phase's last filled and first empty levels, in eV": {"HSE06": [0.0, -0.06]}}, "phases": {"wurtzite": {"search": "PET-MAD relaxed 51 starts, of which 51 kept this phase, and r²SCAN+rVV10 refined 2.", "r²SCAN+rVV10": {"a_A": 3.233, "c_A": 5.021, "c_over_a": 1.553, "mean_u": 0.3909, "least_and_most_buckling_of_a_column_A": [0.34, 0.64], "volume_per_cation_site_A3": 22.72, "by_element": {"Al": {"coordination": 4.0, "bond_A": 1.904, "bader_charge_e": 2.49}, "Sc": {"coordination": 4.0, "bond_A": 2.075, "bader_charge_e": 1.88}, "Gd": {"coordination": 4.0, "bond_A": 2.214, "bader_charge_e": 1.84}, "N": {"coordination": 3.8, "bond_A": 1.935, "bader_charge_e": -2.33}}}, "r²SCAN": {"a_A": 3.236, "c_A": 5.034}, "PBEsol": {"a_A": 3.239, "c_A": 5.011}, "LDA": {"a_A": 3.215, "c_A": 4.963}, "gap_eV": {"r²SCAN+rVV10": 3.9, "r²SCAN": 3.93, "PBEsol": 3.41, "LDA": 3.39, "HSE06": 4.75}}, "layered hexagonal (held flat)": {"r²SCAN+rVV10": {"a_A": 3.411, "c_A": 4.274, "c_over_a": 1.253, "mean_u": 0.5, "least_and_most_buckling_of_a_column_A": [0.0, 0.0], "volume_per_cation_site_A3": 21.53, "by_element": {"Al": {"coordination": 4.6, "bond_A": 1.972, "bader_charge_e": 2.51}, "Sc": {"coordination": 4.8, "bond_A": 2.105, "bader_charge_e": 1.88}, "Gd": {"coordination": 4.9, "bond_A": 2.221, "bader_charge_e": 1.84}, "N": {"coordination": 4.5, "bond_A": 2.002, "bader_charge_e": -2.34}}}, "r²SCAN": {"a_A": 3.416, "c_A": 4.28}, "PBEsol": {"a_A": 3.418, "c_A": 4.263}, "LDA": {"a_A": 3.392, "c_A": 4.223}, "gap_eV": {"r²SCAN+rVV10": 2.14, "r²SCAN": 2.16, "PBEsol": 1.74, "LDA": 1.69, "HSE06": 2.98}, "last_filled_and_first_empty_levels'_shifts_from_the_wurtzite_phase_eV": {"HSE06": [1.34, -0.43]}}, "rock salt": {"search": "PET-MAD relaxed 51 starts, of which 51 kept this phase, and r²SCAN+rVV10 refined 2.", "r²SCAN+rVV10": {"a_A": 4.197, "volume_per_cation_site_A3": 18.48, "by_element": {"Al": {"coordination": 5.8, "bond_A": 2.061, "bader_charge_e": 2.53}, "Sc": {"coordination": 5.9, "bond_A": 2.159, "bader_charge_e": 1.89}, "Gd": {"coordination": 5.9, "bond_A": 2.244, "bader_charge_e": 1.85}, "N": {"coordination": 5.8, "bond_A": 2.084, "bader_charge_e": -2.35}}}, "r²SCAN": {"a_A": 4.203}, "PBEsol": {"a_A": 4.198}, "LDA": {"a_A": 4.163}, "gap_eV": {"r²SCAN+rVV10": 1.74, "r²SCAN": 1.77, "PBEsol": 1.26, "LDA": 1.17, "HSE06": 2.58}, "last_filled_and_first_empty_levels'_shifts_from_the_wurtzite_phase_eV": {"HSE06": [1.29, -0.88]}}, "zinc blende": {"search": "PET-MAD relaxed 51 starts, of which 51 kept this phase, and r²SCAN+rVV10 refined 2.", "r²SCAN+rVV10": {"a_A": 4.51, "volume_per_cation_site_A3": 22.93, "by_element": {"Al": {"coordination": 4.0, "bond_A": 1.91, "bader_charge_e": 2.48}, "Sc": {"coordination": 4.0, "bond_A": 2.066, "bader_charge_e": 1.86}, "Gd": {"coordination": 4.0, "bond_A": 2.206, "bader_charge_e": 1.81}, "N": {"coordination": 3.8, "bond_A": 1.94, "bader_charge_e": -2.31}}}, "r²SCAN": {"a_A": 4.516}, "PBEsol": {"a_A": 4.513}, "LDA": {"a_A": 4.476}, "gap_eV": {"r²SCAN+rVV10": 3.17, "r²SCAN": 3.2, "PBEsol": 2.71, "LDA": 2.71, "HSE06": 3.94}, "last_filled_and_first_empty_levels'_shifts_from_the_wurtzite_phase_eV": {"HSE06": [0.09, -0.72]}}}, "r²SCAN+rVV10_structure_of_the_wurtzite_phase": {"cell_A": [[9.699, 0.0, 0.0], [0.0, 11.199, 0.0], [0.0, 0.0, 10.042]], "fractional_positions": {"Al": "0.9984 0.0055 0.0010; 0.1623 0.2501 0.0022; 0.9991 0.1629 0.2511; 0.1624 0.4044 0.2485; 0.9934 0.0014 0.5016; 0.1537 0.2530 0.5014; 0.9947 0.1686 0.7521; 0.1593 0.4134 0.7537; 0.9983 0.4916 0.9929; 0.1605 0.9244 0.2564; 0.9947 0.4958 0.5135; 0.1580 0.7543 0.5172; 0.9902 0.6630 0.7503; 0.1593 0.9237 0.7482; 0.3323 0.1739 0.2632; 0.5031 0.4114 0.2567; 0.5097 0.2497 0.4995; 0.3325 0.4948 0.0066; 0.5031 0.7485 0.9957; 0.5072 0.9226 0.2585; 0.5107 0.7520 0.5058; 0.5046 0.9136 0.7455; 0.8355 0.2472 0.9994; 0.6682 0.1626 0.2584; 0.6741 0.9985 0.5047; 0.8346 0.2490 0.5048; 0.6754 0.1641 0.7471; 0.8348 0.4143 0.7540; 0.6660 0.5018 0.9974; 0.8330 0.7519 0.9940; 0.8326 0.9246 0.2538; 0.6771 0.5023 0.5057; 0.8327 0.7517 0.5116; 0.6753 0.6699 0.7542; 0.8396 0.9176 0.7495", "Sc": "0.1616 0.7545 0.9773; 0.3312 0.0001 0.0083; 0.5038 0.2532 0.0017; 0.3329 0.9957 0.4828; 0.3288 0.1651 0.7356; 0.5047 0.4178 0.7400; 0.3363 0.6750 0.2414; 0.3269 0.4965 0.4839; 0.3363 0.6660 0.7413; 0.6725 0.9951 0.9940; 0.8314 0.4068 0.2449; 0.6646 0.6724 0.2428", "Gd": "0.0027 0.6675 0.2498", "N": "0.9991 0.0027 0.1931; 0.1657 0.2424 0.1945; 0.9960 0.1642 0.4415; 0.1435 0.4108 0.4365; 0.9972 0.0061 0.6902; 0.1464 0.2556 0.6890; 0.9988 0.1695 0.9431; 0.1676 0.4139 0.9437; 0.0097 0.4804 0.1775; 0.1772 0.7750 0.1805; 0.9980 0.6633 0.4755; 0.1448 0.9097 0.4440; 0.9978 0.4972 0.7031; 0.1504 0.7571 0.7106; 0.9835 0.6544 0.9436; 0.1553 0.9333 0.9337; 0.3342 0.0065 0.2290; 0.5023 0.2465 0.2123; 0.3302 0.1852 0.4555; 0.5191 0.4141 0.4492; 0.3333 0.9833 0.6915; 0.5161 0.2410 0.6882; 0.3238 0.1735 0.9439; 0.4995 0.4283 0.9458; 0.3316 0.4842 0.2052; 0.5007 0.7707 0.1831; 0.3317 0.6849 0.4608; 0.5204 0.9109 0.4453; 0.3170 0.4901 0.6876; 0.5191 0.7523 0.6924; 0.3441 0.6570 0.9547; 0.4976 0.9056 0.9325; 0.6665 0.0039 0.2031; 0.8318 0.2312 0.1889; 0.6724 0.1633 0.4481; 0.8346 0.4146 0.4543; 0.6724 0.9985 0.6970; 0.8342 0.2506 0.6938; 0.6792 0.1697 0.9340; 0.8296 0.4122 0.9463; 0.6542 0.4949 0.1854; 0.8260 0.7720 0.1798; 0.6725 0.6660 0.4514; 0.8345 0.9149 0.4457; 0.6848 0.5095 0.6949; 0.8338 0.7543 0.6995; 0.6690 0.6674 0.9464; 0.8509 0.9117 0.9359"}}, "run_times": ["one phase's search with PET-MAD, and its r²SCAN+rVV10 relaxations in our DFT code, 6 runs (96 atoms): 140 to 235 s each on 8 vCPUs (AMD EPYC, Intel Xeon).", "one route's r²SCAN+rVV10 relaxations and elastic bands in our DFT code, with starts and steps from PET-MAD (96 atoms): 642 s on 8 vCPUs (AMD EPYC).", "r²SCAN+rVV10 single points in our DFT code, with a search for lower electronic states and Bader charges (96 atoms): 880 s on 8 vCPUs (Intel Xeon).", "the phases, bands and saddle relaxed again in r²SCAN, in our DFT code, with steps from PET-MAD (96 atoms): 405 s on 8 vCPUs (Intel Xeon).", "r²SCAN single points in our DFT code, with a search for lower electronic states (96 atoms): 262 s on 8 vCPUs (Intel Xeon).", "the phases, bands and saddle relaxed again in PBEsol, in our DFT code, with steps from PET-MAD (96 atoms): 1,242 s on 8 vCPUs (Intel Xeon).", "PBEsol single points in our DFT code, with a search for lower electronic states (96 atoms): 427 s on 8 vCPUs (Intel Xeon).", "the phases, bands and saddle relaxed again in LDA, in our DFT code, with steps from PET-MAD (96 atoms): 338 s on 8 vCPUs (Intel Xeon).", "LDA single points in our DFT code, with a search for lower electronic states (96 atoms): 151 s on 8 vCPUs (Intel Xeon).", "HSE06 single points in our DFT code, with a search for lower electronic states (96 atoms): 783 s on 16 vCPUs (AMD EPYC)."]}